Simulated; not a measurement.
{"formula": "Cs2AgCrS4", "space_group": "Fddd", "property": "Bader charges", "method": {"name": "r²SCAN+rVV10, with Bader's analysis of the density", "program": "our DFT code", "known_error": "In our tests on over 100 crystals, our DFT code's and VASP's mean charges of an element differed by 0.01 e in the median, and by about 0.3 e at most, in perchlorates, where our DFT code's match a calculation with all the electrons."}, "notes": ["A Bader charge is not an oxidation state: in a salt it's usually smaller, and in an alloy it also counts how the atoms share the space.", "Our own script averages the atoms' charges, and gives any maximum of the density on a bond between two like atoms of a non-metal or metalloid to those atoms.", "Electrons between the atoms, as in an electride, count as an atom's unless the density has a maximum there.", "The remaining notes are on the crystal's structure and ground state.", "Without a U, r²SCAN+rVV10 can turn an insulating sulfide or selenide with moments into a metal, as r²SCAN did GaV₄S₈ in our tests, though most such metals had no gap in HSE06 either.", "r²SCAN+rVV10 can give a metal moments that are too large, or that the real one lacks, and can choose the wrong order."], "values": {"mean_charges_e": {"Cs": 0.83, "Ag": 0.35, "Cr": 1.35, "S": -0.84}, "mean_basin_volumes_Å3": {"Cs": 38.0, "Ag": 21.0, "Cr": 9.9, "S": 32.0}}, "structure": {"origin_choice": 2, "cell": {"a": 5.848, "b": 13.588, "c": 23.651}, "sites": [["Cs", "16g", 0.125, 0.125, 0.301], ["Ag", "8a", 0.125, 0.125, 0.125], ["Cr", "8b", 0.125, 0.125, 0.625], ["S", "32h", 0.0794, 0.2814, 0.822]], "relaxed_in": "r²SCAN+rVV10", "starting_structure": "a calculated one from the Alexandria database"}, "ground_state": {"method": "r²SCAN+rVV10", "program": "our DFT code", "energy_above_hull_meV_per_atom": 70, "magnetic_order": "ferromagnetic"}, "run_times": {"this_property": ["Our DFT code, r²SCAN+rVV10 single point with Bader charges (16 atoms, 240 k-points, spin-polarised): 1.8 min on 16 vCPUs (Intel Xeon)."]}}